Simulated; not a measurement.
{"formula": "CaHAt", "space_group": "P4/nmm", "property": "effective masses", "method": {"name": "r²SCAN+rVV10 without spin–orbit coupling or phonons, as the bare bands' conductivity masses, averaged over each edge's carriers at 300 K", "program": "The DFT code and BoltzTraP2 26.3.1", "known_error": "Without spin–orbit coupling, masses in compounds of Tl, Pb, Bi, Po or At can be far off, and in our tests on two lead chalcogenides were about four times the measured ones or more."}, "notes": ["A carrier's mass is the harmonic mean over directions.", "The distance to the next band is the least at one k-point, among the states within 0.1 eV of the edge.", "Spin–orbit coupling on its heavy atoms can change the masses markedly.", "The remaining notes are on the crystal's structure and ground state.", "Nearly all the compounds of At from which the hull is built are copies of like elements' compounds, so a missing competing phase is likelier than usual.", "Spin–orbit coupling, left out unless a result names it, is strong in At. In our r²SCAN tests it raised four astatides' formation energies by 0.2 eV per At atom, lowered KAtF₄'s by as much, and narrowed the astatides' gaps by up to 0.9 eV.", "The gap in r²SCAN+rVV10 is typically 20 to 30% too narrow, by our tests.", "With spin–orbit coupling a gap in r²SCAN+rVV10 is usually too narrow, so it needn't be nearer the real one than the gap without."], "values": {"electron_mass_mₑ": 0.5, "electron_masses_by_direction_mₑ": {"in the ab plane": 0.55, "along c": 0.42}, "electron_density_of_states_mass_mₑ": 0.79, "effective_density_of_conduction_states_at_300_K_per_cm3": 1.8e+19, "conduction_bottom_at": "M", "distance_to_the_next_conduction_band_eV": 0.0, "hole_mass_mₑ": 0.67, "hole_masses_by_direction_mₑ": {"in the ab plane": 1.9, "along c": 0.29}, "hole_density_of_states_mass_mₑ": 1.0, "effective_density_of_valence_states_at_300_K_per_cm3": 2.6e+19, "valence_top_at": "Z", "distance_to_the_next_valence_band_eV": 0.12}, "structure": {"origin_choice": 2, "cell": {"a": 4.073, "c": 9.009}, "sites": [["Ca", "2c", 0.25, 0.25, 0.1299], ["H", "2a", 0.75, 0.25, 0], ["At", "2c", 0.25, 0.25, 0.6829]], "relaxed_in": "r²SCAN+rVV10", "starting_structure": "a guess, made by putting other elements into another crystal's structure, with its cell estimated from like compounds, by learned potentials and a fit to DFT's volumes"}, "ground_state": {"method": "r²SCAN+rVV10", "program": "dft", "energy_above_hull_meV_per_atom": 0, "magnetic_order": "none"}, "notes_on_the_results": {"notes": ["Two bands meet at the conduction bottom, to within 5 meV."]}, "run_times": {"this_property": ["r²SCAN+rVV10 single point with band energies, 2 runs (6 atoms, 64 k-points): 22 s (bands at 50 k-points) and 29 s (bands at 99 k-points) on 4 vCPUs (Intel Xeon).", "r²SCAN+rVV10 single point with band energies, 4 runs (6 atoms, 64 k-points): from 10 s (bands at 251 k-points) to 17 s (bands at 320 k-points) on 16 vCPUs (Intel Xeon), summing to 55 s.", "BoltzTraP2, band interpolation and Boltzmann transport (6 atoms, 5 bands, 572 irreducible k-points): 23 s on 4 vCPUs (AMD EPYC).", "Together these used 20 vCPU-minutes."]}}